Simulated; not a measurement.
{"formula": "AgCrO2", "space_group": "R-3m", "property": "effective masses", "method": {"name": "r²SCAN+U without spin–orbit coupling or phonons, as the bare bands' conductivity masses, averaged over each edge's carriers at 300 K", "program": "The DFT code and BoltzTraP2 26.3.1"}, "notes": ["A carrier's mass is the harmonic mean over directions.", "The distance to the next band is the least at one k-point, among the states within 0.1 eV of the edge.", "The moments are held in their order, which a real crystal may have lost at 300 K. Another order, even of nearly the same energy, can halve or double a heavy mass.", "These masses can depend strongly on the U, and with the same U two codes differed by a quarter in one of our tests. Real carriers in such a crystal may hop as small polarons, which are left out.", "The remaining notes are on the crystal's structure and ground state.", "In our tests on oxides, the gap in r²SCAN with a U missed measured ones by 0.5 eV on average, and was about as often too wide as too narrow.", "r²SCAN+U can choose the wrong magnetic order, or give one to a crystal that really has none."], "caution": "Some of these results are doubtful; see the notes after them.", "structure": {"cell": {"a": 2.996, "c": 18.547}, "sites": [["Ag", "3a", 0, 0, 0], ["Cr", "3b", 0, 0, 0.5], ["O", "6c", 0, 0, 0.1131]], "relaxed_in": "r²SCAN+U (U = 1 eV on Cr)", "starting_structure": "a measured one from the Crystallography Open Database"}, "values": {"electron_mass_mₑ": 0.9, "electron_masses_by_direction_mₑ": {"in the ab plane": 1.3, "along c": 0.54}, "electron_density_of_states_mass_mₑ": 1.2, "effective_density_of_conduction_states_at_300_K_per_cm3": 3.3e+19, "distance_to_the_next_conduction_band_of_its_spin_eV": 0.64, "hole_mass_mₑ": 4.3, "hole_masses_by_direction_mₑ": {"in the ab plane": 3.2, "along c": 13}, "hole_density_of_states_mass_mₑ": 14, "effective_density_of_valence_states_at_300_K_per_cm3": 1.3e+21, "distance_to_the_next_valence_band_of_its_spin_eV": 0.0}, "ground_state": {"method": "r²SCAN+U", "program": "dft", "energy_above_hull_meV_per_atom": 0, "magnetic_order": "antiferromagnetic"}, "notes_on_the_results": {"notes": ["The magnetic cell is twice as large as the crystal's primitive cell. That folds the bands, so the next band can be the same one, brought from another wavevector."], "on_the_method": {"known_error": "We have no test on magnets or on bands as narrow as its holes', whose masses depend strongly on the functional and the U, and whose real carriers often hop as small polarons."}}, "run_times": {"this_property": ["r²SCAN+U single point with band energies, 3 runs (8 atoms, 512 k-points, spin-polarised): from 13 s (bands at 26 k-points) to 20 s (bands at 72 k-points) on 4 vCPUs (AMD EPYC), summing to 46 s.", "r²SCAN+U single point with band energies, 4 runs (8 atoms, 512 k-points, spin-polarised): from 11 s (bands at 320 k-points) to 14 s (bands at 256 k-points) on 16 vCPUs (AMD EPYC), summing to 48 s.", "BoltzTraP2, band interpolation and Boltzmann transport (8 atoms, 8 bands, 598 irreducible k-points): 48 s on 4 vCPUs (AMD EPYC).", "Together these used 19 vCPU-minutes."]}}